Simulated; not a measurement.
{"formula": "ZnIn2Te2S2", "space_group": "P1", "property": "orbital make-up of the electronic states", "method": {"name": "r²SCAN+rVV10, with Löwdin's projections of the states", "program": "our DFT code", "known_error": "In our tests on 61 crystals, our DFT code and VASP agreed within 0.05 eV on a centre and 1 point on a share nine times in ten, but another choice of orbitals often changes a share by 10 to 60% of itself, and typically moves a centre by 0.1 eV, or by 0.3 for an early metal's d and 0.7 for a metal's p."}, "notes": ["Our DFT code projects the states on free atoms' orbitals, made orthogonal by Löwdin's method, and our own script averages over energy, so counts and shares are approximate.", "A shell's centre is the mean energy of the middle 80% of its filled states, over all its element's atoms, and its marks are the means around their 10% and 90% points. Its count includes its share of the bonds, so a formally empty shell has one too.", "In our tests against measurement (in arXiv:1505.05245 and arXiv:2007.11150), r²SCAN put the d states of Zn and Cd 1.6 to 3.2 eV too high.", "Energies are from the valence-band top, and states are counted down to −17 eV. A shell may have gaps between its marks, so its centre is a mean and needn't be a level. Weight in a distant band can pull a mark far out, and the centre too.", "The shares of the highest filled and the lowest empty state are means over any states that are degenerate with them. Those within 0.3 eV can differ, since a flatter band nearby can outweigh that state.", "The rest of the states lies in shells that aren't named, such as most elements' outer s, or in no orbital, as between the atoms. Most metals' empty p shells aren't projected on, so their neighbours' counts and shares take in part of that weight.", "These states are calculated without spin–orbit coupling, which would split In 5p and Te 5p.", "The remaining notes are on the crystal's structure and ground state.", "The gap in r²SCAN+rVV10 is typically 20 to 30% too narrow, by our tests."], "structure": {"cell": {"a": 5.654, "b": 5.936, "c": 7.127, "alpha": 67.29, "beta": 66.62, "gamma": 89.88}, "sites": [["Zn", "1a", 0, 0, 0], ["In", "1a", 0.2737, 0.7733, 0.5093], ["In", "1a", 0.4928, 0.5381, 0.0169], ["Te", "1a", 0.063, 0.1518, 0.2833], ["Te", "1a", 0.8631, 0.3711, 0.7302], ["S", "1a", 0.3731, 0.9038, 0.7688], ["S", "1a", 0.6528, 0.6617, 0.2485]], "relaxed_in": "r²SCAN+rVV10", "starting_structure": "a calculated one from the Open Quantum Materials Database"}, "values": {"filled_shells": {"Zn 3d": {"electrons_per_atom": 10.0, "centre_eV": -6.72, "lower_mark_eV": -6.9, "upper_mark_eV": -6.3}, "In 5s": {"electrons_per_atom": 1.0, "centre_eV": -6.2, "lower_mark_eV": -12.1, "upper_mark_eV": -3.5}, "In 5p": {"electrons_per_atom": 1.6, "centre_eV": null, "lower_mark_eV": null, "upper_mark_eV": -1.5}, "Te 5s": {"electrons_per_atom": 1.8, "centre_eV": -10.69, "lower_mark_eV": -11.3, "upper_mark_eV": -6.6}, "Te 5p": {"electrons_per_atom": 4.5, "centre_eV": -2.11, "lower_mark_eV": -4.9, "upper_mark_eV": -0.6}, "S 3p": {"electrons_per_atom": 4.8, "centre_eV": -2.89, "lower_mark_eV": -5.7, "upper_mark_eV": -1.1}}, "shares_within_0.3_eV_of_the_valence_band_top_percent": {"Te 5p": 71, "S 3p": 18, "In 5p": 4, "Te 5s": 2, "Zn 3d": 1, "In 5s": 1, "the rest": 4}, "shares_within_0.3_eV_of_the_conduction_band_bottom_percent": {"In 5s": 35, "Te 5p": 21, "S 3p": 12, "Te 5s": 7, "In 5p": 3, "the rest": 22}, "shares_of_the_highest_filled_state_percent": {"Te 5p": 68, "S 3p": 22, "In 5p": 4, "Te 5s": 2, "Zn 3d": 1, "In 5s": 1, "the rest": 3}, "shares_of_the_lowest_empty_state_percent": {"In 5s": 37, "Te 5p": 18, "S 3p": 9, "Te 5s": 8, "In 5p": 2, "the rest": 26}}, "ground_state": {"method": "r²SCAN+rVV10", "program": "our DFT code", "energy_above_hull_meV_per_atom": 46, "magnetic_order": "none"}, "notes_on_the_results": {"notes": ["Part of In 5p lies far down, among the s bands, which pull its lower mark down to −12.3 eV, and can pull its centre too, which comes out at −5.12 eV, so neither is given as a value."]}, "run_times": {"this_property": ["Our DFT code, r²SCAN+rVV10 single point with density of states (7 atoms, 5×5×5 k-mesh, 1,210-point k-mesh for the density of states): 50 s on 16 vCPUs (AMD EPYC)."]}}